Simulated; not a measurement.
{"material": "WIr on AlGaN₂(000-1)", "family": "contacts to nitride semiconductors", "design": {"semiconductor": "AlGaN2", "face": "(000-1)", "contact": "WIr"}, "name": "WIr on AlGaN₂(000-1)", "semiconductor": "AlGaN2", "semiconductor_face": "(000-1)", "contact": "WIr", "contact_structure": "relaxed from COD 1523681", "contact_space_group": "Pmma", "spin": "none, so any magnetic order is left out", "terminating_element": null, "segregated_element": null, "method": "Periodic cells of alternating semiconductor and contact, each with two interfaces and its own orientation of the contact, which takes the strain. The learned potential PET-MAD chose each cell's endings and arrangement. Our DFT code then relaxed all but the semiconductor's middle in r²SCAN (PAW, 480 eV). A barrier joins r²SCAN's Fermi level to the bulk's HSE06 band edges through the electrostatic potential in that middle, with spin–orbit coupling in the valence edge. It is the named face's, and the interface energy is the mean of that face's and the opposite one's. The interface energy is against the bulk semiconductor and the strained contact, whose strain energy is the learned potential's, at the chemical potentials given, which are in the middle of any range that is left free, and against the pure element for any added atoms. That with no reservoir has each cell at the potentials that favour it least, of those that the two crystals allow with the difference between the two mixed elements held as given. A relaxation has settled once its forces are under 0.12 eV/Å and the next step promises under 0.03 eV, or once they are under 0.35 eV/Å and two steps have gained under 0.03 eV.", "check_against_measurements": {"summary": "This method failed its comparison with measurements on such contacts. Against published electron barriers of 13 contacts on GaN and AlN, it was 1.16 eV off (root mean square), though studies of n-type and p-type layers differ by more than that among themselves. Within one study, the difference between two contacts was 1.00 eV off, which is worse than the 0.42 eV of predicting none. AlGaN₂, BN, most compounds and interface energies are unchecked. That comparison came before the search was made to favour stoichiometric faces, and a rerun of most of its cases was still worse than predicting none. The calculated gaps of GaN and AlN are 3.15 and 5.61 eV, against a measured 3.43 (Liu et al., MRS Proceedings) and 6.02 (Physical Review B 82, 075208, 2010). So these values are this method's, and aren't known to be a real contact's.", "properties": {}}, "notes": ["across this face the ordered alloy is a stack of pure planes, and each face is tried with only three of its four endings, so which parent compound's layer the contact meets, and a surplus of up to a plane, needn't be a preference", "on this polar face the barrier is rough, as the potential's slope in the semiconductor's middle is followed in a straight line to the face", "every interface is clean and at 0 K; the search lets the outer 3 to 4 Å of each crystal mix, which for a reactive metal can take up most or all of the contact, as that may be only 11 Å thick", "the search is short and can miss the lowest arrangement, and the barriers have no image lowering or band bending", "the k-mesh is shifted to leave out the zone's centre, so states at a band's very edge aren't sampled; a negative barrier means that the Fermi level lies in the band, and its size is rough", "VASP supplied the band edges' small steps from the k-mesh to the true extrema, and the spin–orbit shift", "the two mixed elements' chemical potentials differ as the energies of formation of AlN and GaN do, or as nearly as the contact allows", "in choosing the cells, any more or less N than a stoichiometric face has was priced at whichever end of the semiconductor's range of chemical potentials favours it least", "AlGaN₂ is an ordered crystal, which stands for the alloy with equal parts", "the search could add or remove outer atoms, so the element that meets the contact needn't be the one that usually ends this face"], "electron_barrier_eV": 1.88, "hole_barrier_eV": 2.3, "hse06_band_gap_eV": 4.18, "interface_energy_J_per_m2": 2.32, "interface_energy_with_no_reservoir_J_per_m2": 2.57, "values_are": "means over the cells", "cells_without_a_result": 0, "barrier_standard_error_eV": 0.19, "barrier_standard_error_is": "from the 0.27 eV by which such a contact's cells usually scatter", "chemical_potentials_against_the_elements_eV": {"Al": -2.6, "Ga": -0.65, "N": -0.65, "W": -0.3, "Ir": -0.3}, "cells": [{"contact_face": "(100)", "contact_strains_percent": [-1.6, -2.3], "area_angstrom2": 25.7, "formula": "Al12Ga12Ir12N26W11", "electron_barrier_eV": 2.06, "hole_barrier_eV": 2.12, "interface_energy_J_per_m2": 2.31, "rough_electron_barrier_at_the_opposite_face_eV": 2.29, "k_mesh": [6, 6, 1], "largest_force_eV_per_angstrom": 0.093, "relaxation_settled": true, "thickest_mixed_layer_angstrom": 0.0, "contact_atoms": 23, "contact_atoms_over_3.6_angstrom_from_the_semiconductors": 15, "structure_from_the_learned_potential": {"lattice_angstrom": [[4.718, 2.724, 0.0], [-4.718, 2.724, 0.0], [-0.142, -0.785, 34.658]], "species": ["Ir", "W", "W", "Ir", "Ir", "Ir", "W", "W", "N", "N", "Ga", "Ga", "Ga", "N", "N", "N", "Al", "Al", "Al", "N", "N", "N", "Ga", "Ga", "Ga", "N", "N", "N", "Al", "Al", "Al", "N", "N", "N", "Ga", "Ga", "Ga", "N", "N", "N", "Al", "Al", "Al", "N", "N", "N", "Ga", "Ga", "Ga", "N", "N", "N", "Al", "Al", "Al", "N", "N", "N", "Ir", "Ir", "W", "W", "W", "Ir", "Ir", "Ir", "Ir", "W", "W", "Ir", "Ir", "W", "W"], "cartesian_positions_angstrom": [[3.232, 3.521, -13.289], [0.856, 4.905, -13.251], [-1.499, 3.537, -13.255], [0.862, 2.179, -13.228], [0.032, 3.614, -10.961], [-2.338, 2.261, -11.042], [2.398, 2.234, -10.982], [0.046, 0.897, -10.979], [3.199, 3.571, -9.745], [1.591, 0.907, -9.721], [-1.573, 0.91, -7.824], [-3.14, 3.623, -7.807], [-0.002, 3.638, -8.158], [1.535, 2.745, -7.285], [-1.529, 2.741, -7.282], [-0.002, -0.043, -7.274], [-1.55, 2.733, -5.379], [-0.0, -0.023, -5.377], [1.554, 2.736, -5.382], [-3.145, 3.631, -4.829], [-1.574, 0.907, -4.826], [0.0, 3.63, -4.788], [-3.145, 3.632, -2.846], [-1.573, 0.908, -2.846], [0.0, 3.632, -2.846], [-1.573, 2.724, -2.178], [0.0, 0.0, -2.178], [1.573, 2.724, -2.178], [-1.573, 2.724, -0.286], [0.0, 0.0, -0.286], [1.573, 2.724, -0.286], [-3.145, 3.632, 0.286], [-1.573, 0.908, 0.286], [0.0, 3.632, 0.286], [-3.145, 3.632, 2.252], [-1.573, 0.908, 2.252], [0.0, 3.632, 2.252], [-1.573, 2.724, 2.919], [0.0, 0.0, 2.919], [1.573, 2.724, 2.919], [-1.572, 2.724, 4.805], [0.0, 0.001, 4.812], [1.575, 2.724, 4.81], [-3.142, 3.63, 5.389], [-1.574, 0.912, 5.393], [-0.001, 3.63, 5.385], [-0.006, 3.627, 7.34], [-3.136, 3.631, 7.346], [-1.576, 0.918, 7.354], [0.002, 5.443, 7.992], [1.564, 2.725, 8.009], [-1.568, 2.732, 8.055], [0.005, 0.022, 9.865], [1.595, 2.708, 9.892], [-1.573, 2.725, 9.96], [3.16, 3.616, 10.406], [-3.156, 3.621, 10.443], [0.02, 3.669, 10.522], [1.008, 1.26, 12.461], [3.034, 3.18, 12.47], [0.555, 3.908, 12.468], [2.317, 1.477, 14.604], [-0.114, 0.124, 14.624], [-0.132, 2.802, 14.609], [-2.499, 1.529, 14.719], [3.081, 2.754, 16.902], [0.732, 1.39, 16.884], [-1.652, 2.761, 16.942], [0.703, 4.106, 16.892], [-2.48, 1.473, 19.154], [-0.109, 2.824, 19.159], [-0.105, 0.099, 19.145], [2.254, 1.464, 19.154]]}, "structure_relaxed_in_r2scan": {"lattice_angstrom": [[4.718, 2.724, 0.0], [-4.718, 2.724, 0.0], [-0.18, -0.751, 34.664]], "species": ["Ir", "W", "W", "Ir", "Ir", "Ir", "W", "W", "N", "N", "Ga", "Ga", "Ga", "N", "N", "N", "Al", "Al", "Al", "N", "N", "N", "Ga", "Ga", "Ga", "N", "N", "N", "Al", "Al", "Al", "N", "N", "N", "Ga", "Ga", "Ga", "N", "N", "N", "Al", "Al", "Al", "N", "N", "N", "Ga", "Ga", "Ga", "N", "N", "N", "Al", "Al", "Al", "N", "N", "N", "Ir", "Ir", "W", "W", "W", "Ir", "Ir", "Ir", "Ir", "W", "W", "Ir", "Ir", "W", "W"], "cartesian_positions_angstrom": [[3.252, 3.493, -13.269], [0.866, 4.864, -13.267], [-1.473, 3.502, -13.29], [0.869, 2.176, -13.222], [0.022, 3.614, -10.984], [-2.347, 2.258, -11.079], [2.416, 2.216, -10.988], [0.043, 0.89, -10.972], [3.182, 3.586, -9.744], [1.589, 0.898, -9.708], [-1.578, 0.916, -7.828], [-3.144, 3.628, -7.802], [-0.006, 3.644, -8.172], [1.53, 2.752, -7.283], [-1.528, 2.748, -7.276], [-0.007, -0.041, -7.272], [-1.551, 2.737, -5.381], [-0.003, -0.02, -5.38], [1.551, 2.74, -5.385], [-3.145, 3.635, -4.822], [-1.575, 0.91, -4.818], [-0.001, 3.634, -4.783], [-3.145, 3.632, -2.846], [-1.573, 0.908, -2.846], [0.0, 3.632, -2.846], [-1.573, 2.724, -2.178], [0.0, 0.0, -2.178], [1.573, 2.724, -2.178], [-1.573, 2.724, -0.286], [0.0, 0.0, -0.286], [1.573, 2.724, -0.286], [-3.145, 3.632, 0.286], [-1.573, 0.908, 0.286], [0.0, 3.632, 0.286], [-3.145, 3.632, 2.252], [-1.573, 0.908, 2.252], [0.0, 3.632, 2.252], [-1.573, 2.724, 2.919], [0.0, 0.0, 2.919], [1.573, 2.724, 2.919], [-1.572, 2.724, 4.806], [0.0, 0.002, 4.813], [1.575, 2.724, 4.812], [-3.141, 3.631, 5.388], [-1.573, 0.912, 5.392], [-0.001, 3.631, 5.382], [-0.004, 3.628, 7.337], [-3.135, 3.628, 7.348], [-1.573, 0.918, 7.356], [0.004, 5.442, 7.991], [1.566, 2.725, 8.001], [-1.562, 2.733, 8.046], [0.006, 0.03, 9.871], [1.608, 2.709, 9.887], [-1.571, 2.725, 9.959], [3.156, 3.622, 10.399], [-3.151, 3.628, 10.434], [0.029, 3.667, 10.531], [0.993, 1.235, 12.46], [3.054, 3.143, 12.48], [0.591, 3.92, 12.454], [2.298, 1.433, 14.613], [-0.106, 0.097, 14.659], [-0.122, 2.798, 14.551], [-2.49, 1.513, 14.695], [3.065, 2.747, 16.893], [0.703, 1.396, 16.856], [-1.672, 2.761, 16.924], [0.688, 4.111, 16.84], [-2.491, 1.469, 19.14], [-0.122, 2.829, 19.139], [-0.12, 0.1, 19.142], [2.245, 1.467, 19.166]]}}, {"contact_face": "(001)", "contact_strains_percent": [5.9, -1.6], "area_angstrom2": 25.7, "formula": "Al12Ga12Ir14N24W14", "electron_barrier_eV": 1.7, "hole_barrier_eV": 2.49, "interface_energy_J_per_m2": 2.34, "rough_electron_barrier_at_the_opposite_face_eV": 2.31, "k_mesh": [6, 6, 1], "largest_force_eV_per_angstrom": 0.091, "relaxation_settled": true, "thickest_mixed_layer_angstrom": 0.0, "contact_atoms": 28, "contact_atoms_over_3.6_angstrom_from_the_semiconductors": 20, "structure_from_the_learned_potential": {"lattice_angstrom": [[4.718, 2.724, 0.0], [-4.718, 2.724, 0.0], [0.941, -1.72, 37.489]], "species": ["Ir", "Ir", "W", "W", "W", "W", "Ir", "Ir", "Ga", "Ga", "Ga", "N", "N", "N", "Al", "Al", "Al", "N", "N", "N", "Ga", "Ga", "Ga", "N", "N", "N", "Al", "Al", "Al", "N", "N", "N", "Ga", "Ga", "Ga", "N", "N", "N", "Al", "Al", "Al", "N", "N", "N", "Ga", "Ga", "Ga", "N", "N", "N", "Al", "Al", "Al", "N", "N", "N", "W", "W", "Ir", "Ir", "Ir", "Ir", "W", "W", "W", "W", "Ir", "Ir", "Ir", "Ir", "W", "W", "W", "W", "Ir", "Ir"], "cartesian_positions_angstrom": [[-1.165, 1.848, -13.26], [-3.528, 3.2, -13.241], [1.174, 3.174, -12.593], [-1.21, 4.561, -12.588], [0.063, 1.238, -10.889], [-2.28, 2.588, -10.882], [0.139, 4.08, -10.341], [2.367, 2.493, -10.259], [3.142, 3.625, -8.032], [1.588, 0.931, -8.048], [-0.003, 3.619, -7.858], [0.015, 0.031, -7.291], [-1.602, 2.704, -7.298], [1.585, 2.714, -7.245], [-1.586, 2.714, -5.387], [0.006, 0.013, -5.384], [1.584, 2.716, -5.359], [-3.144, 3.628, -4.803], [-1.569, 0.907, -4.807], [-0.005, 3.63, -4.83], [-3.145, 3.632, -2.846], [-1.573, 0.908, -2.846], [0.0, 3.632, -2.846], [-1.573, 2.724, -2.178], [0.0, 0.0, -2.178], [1.573, 2.724, -2.178], [-1.573, 2.724, -0.286], [0.0, 0.0, -0.286], [1.573, 2.724, -0.286], [-3.145, 3.632, 0.286], [-1.573, 0.908, 0.286], [0.0, 3.632, 0.286], [-3.145, 3.632, 2.252], [-1.573, 0.908, 2.252], [0.0, 3.632, 2.252], [-1.573, 2.724, 2.919], [0.0, 0.0, 2.919], [1.573, 2.724, 2.919], [-1.57, 2.724, 4.8], [0.001, 0.002, 4.818], [1.574, 2.724, 4.8], [-3.134, 3.635, 5.391], [-1.584, 0.913, 5.394], [0.002, 3.624, 5.391], [-1.603, 0.928, 7.348], [0.007, 3.607, 7.342], [-3.119, 3.641, 7.342], [-0.009, 0.006, 7.915], [1.572, 2.71, 8.077], [-1.56, 2.735, 8.078], [-0.019, 0.013, 9.74], [1.538, 2.677, 9.988], [-1.546, 2.783, 9.99], [-1.556, 0.9, 10.453], [-3.218, 3.52, 10.502], [0.064, 3.754, 10.5], [0.908, 4.929, 12.28], [-1.423, 0.819, 12.448], [-1.4, 3.543, 13.059], [0.954, 2.172, 13.059], [2.121, 4.225, 14.702], [4.515, 2.842, 14.716], [-0.219, 2.845, 15.361], [2.141, 1.484, 15.36], [0.949, 4.897, 17.088], [3.307, 3.535, 17.073], [0.953, 2.173, 17.759], [-1.408, 3.533, 17.759], [2.13, 4.212, 19.456], [4.49, 2.851, 19.454], [-0.231, 2.846, 20.146], [2.13, 1.489, 20.147], [0.952, 4.891, 21.823], [3.311, 3.529, 21.825], [0.954, 2.174, 22.517], [-1.409, 3.528, 22.516]]}, "structure_relaxed_in_r2scan": {"lattice_angstrom": [[4.718, 2.724, 0.0], [-4.718, 2.724, 0.0], [0.916, -1.785, 37.476]], "species": ["Ir", "Ir", "W", "W", "W", "W", "Ir", "Ir", "Ga", "Ga", "Ga", "N", "N", "N", "Al", "Al", "Al", "N", "N", "N", "Ga", "Ga", "Ga", "N", "N", "N", "Al", "Al", "Al", "N", "N", "N", "Ga", "Ga", "Ga", "N", "N", "N", "Al", "Al", "Al", "N", "N", "N", "Ga", "Ga", "Ga", "N", "N", "N", "Al", "Al", "Al", "N", "N", "N", "W", "W", "Ir", "Ir", "Ir", "Ir", "W", "W", "W", "W", "Ir", "Ir", "Ir", "Ir", "W", "W", "W", "W", "Ir", "Ir"], "cartesian_positions_angstrom": [[-1.132, 1.899, -13.224], [-3.492, 3.252, -13.229], [1.202, 3.21, -12.57], [-1.171, 4.615, -12.552], [0.113, 1.307, -10.868], [-2.237, 2.655, -10.862], [0.178, 4.135, -10.336], [2.416, 2.569, -10.251], [3.129, 3.617, -8.006], [1.565, 0.91, -8.049], [-0.025, 3.601, -7.9], [-0.001, 0.011, -7.288], [-1.614, 2.7, -7.292], [1.562, 2.697, -7.257], [-1.592, 2.709, -5.39], [-0.002, -0.0, -5.388], [1.573, 2.707, -5.371], [-3.15, 3.62, -4.799], [-1.576, 0.899, -4.805], [-0.01, 3.623, -4.82], [-3.145, 3.632, -2.846], [-1.573, 0.908, -2.846], [0.0, 3.632, -2.846], [-1.573, 2.724, -2.178], [0.0, 0.0, -2.178], [1.573, 2.724, -2.178], [-1.573, 2.724, -0.286], [0.0, 0.0, -0.286], [1.573, 2.724, -0.286], [-3.145, 3.632, 0.286], [-1.573, 0.908, 0.286], [0.0, 3.632, 0.286], [-3.145, 3.632, 2.252], [-1.573, 0.908, 2.252], [0.0, 3.632, 2.252], [-1.573, 2.724, 2.919], [0.0, 0.0, 2.919], [1.573, 2.724, 2.919], [-1.575, 2.727, 4.803], [-0.004, 0.003, 4.82], [1.569, 2.726, 4.803], [-3.141, 3.638, 5.388], [-1.587, 0.917, 5.388], [-0.002, 3.626, 5.388], [-1.607, 0.929, 7.344], [-0.001, 3.615, 7.345], [-3.13, 3.643, 7.344], [-0.018, 0.012, 7.917], [1.567, 2.717, 8.057], [-1.568, 2.734, 8.058], [-0.022, 0.014, 9.758], [1.516, 2.684, 9.977], [-1.566, 2.796, 9.977], [-1.569, 0.907, 10.448], [-3.225, 3.546, 10.475], [0.037, 3.747, 10.473], [0.912, 4.907, 12.318], [-1.391, 0.82, 12.422], [-1.379, 3.527, 13.072], [0.975, 2.15, 13.072], [2.14, 4.205, 14.704], [4.518, 2.833, 14.708], [-0.208, 2.834, 15.385], [2.154, 1.478, 15.389], [0.964, 4.89, 17.08], [3.323, 3.527, 17.094], [0.967, 2.164, 17.776], [-1.393, 3.524, 17.775], [2.143, 4.205, 19.467], [4.503, 2.842, 19.465], [-0.217, 2.84, 20.169], [2.142, 1.483, 20.171], [0.97, 4.894, 21.832], [3.331, 3.534, 21.832], [0.963, 2.169, 22.549], [-1.392, 3.537, 22.55]]}}], "notes_on_the_results": {"notes": ["the search could add or remove atoms at the chemical potentials given, as if from a reservoir, and the interface energy includes what that gained; had the two crystals been their only source, with pure elements left over or the alloy's proportions shifted, the same cells would give 2.57 J/m², or less if those elements reacted in turn"]}, "run_times": ["structure search with the learned potential PET-MAD, 3 runs (73 to 98 atoms): 532 to 753 s each on 16 vCPUs (AMD EPYC).", "r²SCAN relaxation in our DFT code, 2 runs (73 to 76 atoms): 147 s each on 16 vCPUs (Intel Xeon).", "r²SCAN single point in our DFT code (73 atoms): 218 s on 16 vCPUs (Intel Xeon).", "r²SCAN single point in our DFT code (76 atoms): 99 s on 16 vCPUs (Intel Xeon)."]}